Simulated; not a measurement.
{"formula": "V2O5", "space_group": "P2_1/m", "property": "point defect", "of": {"defect": "C on O's site", "site": ["O", "2e", 0.6765, 0.25, 0.0038]}, "method": {"name": "r²SCAN+rVV10 supercell at one k-point, searched from several starting structures in PBEsol, relaxed in VASP, given its energies by single points in our DFT code, corrected for its size, and set against HSE06's band edges", "program": "VASP 6.6.1 for the supercells' structures, with our DFT code for their energies, our DFT code for the band edges and the permittivity, and pydefect 0.10.1 for the correction", "known_error": "Twenty-four acceptors' levels were 0.26 eV from measured ones on average, and mostly too deep; formation energies were 0.5 eV off for Schottky and Frenkel pairs, nearly all in halides, and a like calculation of neutral oxygen vacancies was 0.8 eV off. All those tests but the oxygen vacancies' had VASP's energies for the supercells, and not our DFT code's. The cells weren't relaxed again in our DFT code, which would usually change the energies only slightly. A capture's relaxation and emission peak are more sensitive to that."}, "notes": ["The remaining notes are on the crystal's structure and ground state.", "The measured crystal that matches it was made under high pressure, and may be only metastable at normal pressure.", "A real form can lie above another if it is made at high pressure or temperature. DFT can also misrank two forms, as r²SCAN puts rutile above anatase, and hcp Co above bcc.", "The gap in r²SCAN+rVV10 is typically 20 to 30% too narrow, by our tests."], "caution": "Some of these results are doubtful; see the notes after them.", "structure": {"cell": {"a": 6.261, "b": 3.537, "c": 7.043, "beta": 90.46}, "sites": [["V", "2e", 0.1953, 0.25, 0.4002], ["V", "2e", 0.742, 0.25, 0.2181], ["O", "2e", 0.0369, 0.25, 0.1983], ["O", "2e", 0.261, 0.25, 0.6958], ["O", "2e", 0.4397, 0.25, 0.3242], ["O", "2e", 0.6765, 0.25, 0.0038], ["O", "2e", 0.8542, 0.25, 0.5325]], "relaxed_in": "r²SCAN+rVV10", "starting_structure": "a measured one from the Crystallography Open Database"}, "values": {"host_band_gap_eV": 2.89, "stable_charges": null, "transition_levels": [{"charges": "+4/+3", "above_valence_band_eV": null, "below_conduction_band_eV": null}, {"charges": "+3/+2", "above_valence_band_eV": null, "below_conduction_band_eV": null}], "formation_energy_with_fermi_level_at_valence_band_top_eV": {"+4": null, "+3": -2.35, "+2": null}, "formation_energy_with_fermi_level_in_mid_gap_eV": 1.98, "growth_for_these_energies": {"chemical_potentials_from_elements_at_0_K_eV": {"C": -2.08, "O": -1.04}, "in_equilibrium_with": ["solid V₃O₇ from the Materials Project", "solid CO₂ from the Materials Project"]}, "unpaired_electrons": {"+4": 0, "+3": 1}}, "ground_state": {"method": "r²SCAN+rVV10", "program": "our DFT code", "energy_above_hull_meV_per_atom": 16, "magnetic_order": "none"}, "notes_on_the_results": {"notes": ["Charges from +4 to −2 were calculated, in a supercell of 84 atoms whose images lie 10.0 Å apart. There, at one mean-value k-point, away from Γ, VASP relaxed 27 defect structures with PBEsol, and then, with r²SCAN+rVV10, the best at each charge that the defect held. A relaxation stops, often at its first step in the second functional, once it is predicted to gain under 4 meV more in the first or 8 meV in the second, and that gain is counted. One that runs out of steps may have up to 50 meV left. The size correction (after Kumagai and Oba) uses a static permittivity of 6 to 48 by axis. Of three sites it is on the one that is lowest at a charge of −2, by 2.83 and 3.00 eV in PBEsol. Its other charges were started only there, and on another site its levels may differ. Of the five sites that O has, only three were calculated.", "Aligned by the mean electrostatic potential, HSE06's valence-band top lies 0.61 eV below r²SCAN+rVV10's, and its conduction-band bottom 0.52 eV above r²SCAN+rVV10's, whose gap is 1.76 eV with the supercell's settings. Unless it is said below, a deep level stays put while those edges move, so its depth changes by that edge's shift.", "The formation energies and levels are from single points in our DFT code with r²SCAN+rVV10, at the same k-point, on the structures that VASP relaxed: the perfect cell's and the defect's at charges of +4, +3, +2 and 0. The elements' energies are our DFT code's too, as the chemical potentials are. The structures, the spins, the orbitals that decide which states count and the relaxation that follows a capture are VASP's. So are r²SCAN's own gap and band edges above. Any other structure's energy is VASP's, plus the two codes' difference at the nearest of those charges.", "The level (+3/+2) isn't given: a further electron may well be held like the one before it, but this method can't show how deeply. At a charge of 0 the electron has a wide orbital made of the band's own states, so that electron's energy is counted from the conduction-band bottom, and moves with it from r²SCAN to HSE06.", "At a charge of 0, with four unpaired electrons and 51% of the atoms' spin on three V, it has 2 O at 1.28 Å, where O had 1 V at 1.56 Å (of which 1 V is now 2.21 Å away), and lies 1.2 Å off the site, and 2 O atoms have moved 0.8 Å towards the defect's site. At a charge of +3, with one unpaired electron and 68% of the atoms' spin on one V, it has 2 O at 1.23 to 1.31 Å, where O had 1 V at 1.56 Å (of which 1 V is now 2.09 Å away), and lies 1.6 Å off the site. At a charge of +4, it has 1 O at 1.15 Å, where O had 1 V at 1.56 Å (of which 1 V is now 2.13 Å away), and lies 1.3 Å off the site.", "At a charge of +2 it or the atoms near it can rearrange, but the best such structure that was found misses being stable by 0.65 eV where it comes nearest: it has 1 O at 1.17 Å, where O had 1 V at 1.56 Å (of which 1 V is now 2.04 Å away), and lies 1.1 Å off the site, and one O atom has moved 0.7 Å towards the defect's site.", "By these energies the crystal can't form from O₂ at 1000 K and 1 bar (−1.10 eV for O), so the growth that needs the least of that gas is taken, whether or not it is the best.", "These further numbers aren't settled. A state at a charge of +1 isn't counted, since some of the charge is in a band. If it is counted, then by r²SCAN+rVV10's own states, at +4, +3, +2, +1 and 0, the metastable (+2/+1) lies 1.44 eV above the valence-band top, (+3/+1) lies 0.59 eV below the conduction-band bottom and (+3/+2) lies 0.28 eV inside the conduction band. A carrier in a wide orbital is counted from its band edge there, and moves with it from r²SCAN to HSE06. The energy of so spread an electron depends on the cell. At its one k-point, the perfect crystal's lowest empty level lies 0.13 eV above the conduction-band bottom.", "Whether a charge more negative than +2 is stable isn't known, since that turns on an energy that this method can't give.", "These numbers aren't settled, and are only for information. With the Fermi level at the valence-band top, the formation energy came out at 0.29 eV or less at a charge of +2 and 5.21 eV at 0. A bound isn't a run's energy, but that of the next charge with a weakly bound carrier added. Counted from the valence-band top, the runs put the level (+3/0) at 2.52 eV.", "With the Fermi level near enough to the valence-band top its energy may be below zero, and if so it would form until it had pushed the Fermi level back.", "No charge more positive than +4 was calculated, though it may reach one, so a level may be missing, and the formation energy too high. Each charge's spin was chosen in PBEsol, at a k-point that splits degenerate levels, so a higher one may be the true one. Only the nearest neighbours are listed, so longer bonds may be left out. In such a compound of V, HSE06's gap may be too wide as well as too narrow, and the levels' depths err with it. The edges' error also passes into the formation energies of charged states, and of those with a shallow or localised carrier.", "At one or more charges, the potentials at the distant atoms, on which the correction for the supercell's size is aligned, disagree among themselves. So that correction is unusually uncertain there, and the values that it's likeliest to spoil aren't given.", "With two or more holes, this defect may have a lower structure than the search found, since the atoms around it can then bond or move in more ways than were tried. So the values that this is likeliest to change aren't given, and the others are for the structures that were found.", "The remaining notes are on the crystal's structure and ground state.", "The crystal lies 16 meV per atom above another structure of this formula, one from our own calculations in space group P4/n."]}, "run_times": {"this_property": ["Our DFT code, r²SCAN single point, 2 runs (14 atoms): 8 s (60 k-points) and 17 s (252 k-points) on 4 vCPUs.", "Our DFT code, r²SCAN single point with band energies (14 atoms, 60 k-points, bands at 137 k-points): 7 s on 16 vCPUs (AMD EPYC).", "Our DFT code, r²SCAN single point with band energies, 4 runs (14 atoms): from 6 s (60 k-points, bands at 10 k-points) to 11 s (108 k-points, bands at 4 k-points) on 4 vCPUs, summing to 37 s.", "Our DFT code, HSE06 single point with band energies (14 atoms, 72 k-points, bands at 6 k-points): 93 s on 16 vCPUs (AMD EPYC).", "Our DFT code, r²SCAN DFPT Γ-point phonons, permittivity and Born charges with their ground state (14 atoms, 96 k-points, further k-points of its own for the field's response): 23 s on 16 vCPUs (AMD EPYC).", "pydefect, finite-size charge corrections, 27 runs: 2 to 4 s each on 4 vCPUs, summing to 74 s.", "Our DFT code, r²SCAN+rVV10 single point, 5 runs (84 atoms, 1 k-point): from 17 s (charged cell) to 47 s (spin-polarised) on 4 vCPUs (Intel Xeon), summing to 2.6 min.", "Our DFT code, r²SCAN+rVV10 single point with band energies (14 atoms, 108 k-points, bands at 4 k-points): 14 s on 4 vCPUs (Intel Xeon).", "Its runs, timed or not, include those on the perfect crystal, and any on an element, but not those behind its hull of competing phases."]}}